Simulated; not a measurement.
{"step": "SiCH3* → CH3* + Si*", "face": "IrSi(011)", "about": "Part of a network of reactions for the thermal atomic layer deposition of IrSi on itself. The slab was cut from the crystal at rev-vdW-DF2's lattice (a = 5.556, b = 3.295, c = 6.265 Å), and is 7.4 Å thick, with its lowest 50% of atoms held and Si outermost. In rev-vdW-DF2 it had the lowest surface energy, by only 1 to 3%, of 38 endings of 9 low-index faces that aren't polar, each in its smallest cell, at chemical potentials midway between those of the film's equilibria with its two neighbouring solids. In rev-vdW-DF2's tests of this slab with Cl, CO and an adatom, a finer k-mesh than the energies' moved an energy of adsorption by up to 0.03 eV (1.6%), and more held layers by 0.07 eV (4.1%), where the percentages are of those energies' mean size.", "method": "Plane-wave PAW DFT in our DFT code. rev-vdW-DF2 made the structures and vibrations, from starts that learned potentials proposed, and r²SCAN+rVV10, optB88-vdW and RPBE are single points on those structures. optB88-vdW is close kin to rev-vdW-DF2, so their agreement shows little, and RPBE has no dispersion, so it binds large fragments too weakly. A star marks what is adsorbed. Each fragment is alone in its cell on a clean face, where a film that grows is crowded and rough. Energies are electronic, with no zero-point energy unless they say so. The slab is Ir48Si48, with its lowest 48 atoms held, in a cell of 1.57 nm² by 25 Å, with a dipole correction. Its k-mesh is 2×2 shifted for structures and 2×2 shifted for energies, which are extrapolated from a Gaussian smearing of 0.2 eV. Each energy had a search for lower electronic states. rev-vdW-DF2's also tested for a magnet, and the other methods have spin only where it found one. Wavenumbers are with the slab held still, so by the reduced mass the stretch of a bond to one of its atoms is too low, by up to about half where that atom is much the lighter. Reactants and products are each at their lowest found, and apart, from runs that aren't among those timed here. Atoms count as bonded within 1.22 times the sum of their covalent radii plus 0.1 Å, and hollows of different stacking aren't told apart.", "search": "The learned potential PET-MAD began 18 scans and 40 guesses with the bonds half made, and refined the lowest, which it also tried at 24 other places. Another learned potential climbed from 32 copies of the lowest tops. DFT tried 3 of the lowest paths, and a lower one may exist. Moves between sites and conformers are taken to be faster than the step. One calculator jumped between all these structures, which is the likely cause of any warning on its trajectory's energy.", "known_errors": ["Against 15 barriers of small molecules on Ru, Rh, Ir and NiAl, derived from measurements (three are those of functionals that match molecular beams, one of them RPBE), the mean absolute error was 0.41 eV (46% of the mean size) in rev-vdW-DF2, 0.50 (55%) in r²SCAN+rVV10, 0.35 (39%) in optB88-vdW and 0.16 (18%) in RPBE. On average rev-vdW-DF2 put the 7 from the gas 0.56 eV (77%) too low, the 5 splittings on the surface 0.29 eV (31%) too low and the 3 recombinations 0.28 eV (22%) too high. In rev-vdW-DF2, 29 differences between them of over 0.2 eV (0.87 on average) were 58% off, and 86% had the right sign. So rev-vdW-DF2 missed our pass mark (0.2 eV and 25%, with differences under 50% off and 85% right in sign). RPBE met it. Trends between faces are barely tested. No measured case had a halogen, a precursor or a large ligand, or was on Mo or a silicide.", "A random 162 steps were searched again on PET-MAD alone, about three times as hard and from another seed. In rev-vdW-DF2 its top was over 0.1 eV lower (about 14% of a typical barrier) in 24, and that much higher in 11. Only 10 of the lower ones were converged saddles that lead to the products, and those were at most 0.5 eV lower.", "As a test of the program alone, VASP made r²SCAN+rVV10 single points on the same structures for 1099 steps of smaller fragments without spin. Its barriers differed from our DFT code's by a mean 0.004 eV (0.6% of their mean size), and by at most 0.03."], "outcome": "The top is a saddle that was converged on DFT's forces, with a negative curvature along its mode. DFT relaxations from its two sides gave the structures before and after it. Those could stop at 0.05 eV/Å, so either may be a shelf and no true minimum.", "top_above_the_reactants_eV": {"rev-vdW-DF2": 1.19, "r²SCAN+rVV10": 1.31, "optB88-vdW": 1.18, "RPBE": 1.38, "range": "0.20 eV, 16% of their mean size (0.13 eV without RPBE)"}, "reaction_energy_eV": {"rev-vdW-DF2": -0.09, "r²SCAN+rVV10": -0.09, "optB88-vdW": -0.09, "RPBE": -0.01, "range": "0.08 eV, of values near zero (0.00 eV without RPBE)", "signs": "too near zero to tell"}, "rates": {"about": "By transition-state theory, at kT/h over the highest in free energy of the top and the two sides, with no tunnelling, diffusion or count of equivalent paths. Where two fragments meet, a constant is per site, and is to be multiplied by both coverages. The adsorbate's atoms vibrate harmonically on a rigid slab, with imaginary modes and those under 50 cm⁻¹ raised to that, which understates the entropy of what is loosely bound.", "°C": [200, 300, 400], "forward": {"rev-vdW-DF2_zero_point_change_to_the_top_eV": -0.05, "rev-vdW-DF2_prefactor_over_the_top_at_300_°C_per_s": "2.0e+12", "log10_rate_constant_per_s": {"rev-vdW-DF2": [0.1, 2.2, 3.8], "r²SCAN+rVV10": [-1.1, 1.2, 2.9], "optB88-vdW": [0.2, 2.3, 3.8], "RPBE": [-1.9, 0.6, 2.3], "range": [2.1, 1.7, 1.5], "range_without_RPBE": [1.3, 1.1, 0.9]}}, "backward": {"rev-vdW-DF2_zero_point_change_to_the_top_eV": -0.04, "rev-vdW-DF2_prefactor_over_the_top_at_300_°C_per_s": "2.2e+12", "log10_rate_constant_per_s": {"rev-vdW-DF2": [-0.9, 1.4, 3.1], "r²SCAN+rVV10": [-2.1, 0.4, 2.2], "optB88-vdW": [-0.8, 1.5, 3.1], "RPBE": [-2.1, 0.4, 2.2], "range": [1.3, 1.1, 0.9], "range_without_RPBE": [1.3, 1.1, 0.9]}}}, "in_rev-vdW-DF2": {"apart": {"SiCH3*": "Si to 3 Ir and 2 Si", "CH3*": "C to 1 Si", "Si*": "Si to 3 Ir and 2 Si"}, "along_the_path": {"before": {"eV_against_the_top_on_the_structures_mesh": -0.75, "parting_C1–Si5_Å": 1.86, "bonded": "Si to 2 Ir"}, "top": {"eV_against_the_top_on_the_structures_mesh": 0.0, "parting_C1–Si5_Å": 2.09, "bonded": "C to 1 Si; Si to 2 Ir and 1 Si"}, "after": {"eV_against_the_top_on_the_structures_mesh": -0.96, "parting_C1–Si5_Å": 3.38, "bonded": "C to 1 Si; Si to 2 Ir"}}, "at_the_top": {"bonds_to_the_slab_Å": {"C1–Si(s)": [2.32], "Si5–Ir(s)": [2.34, 2.41], "Si5–Si(s)": [2.71]}, "own_bonds_Å": {"C1–H2": 1.1, "C1–H3": 1.12, "C1–H4": 1.11, "C1–Si5": 2.09}, "bader_charge_e": 0.52, "bader_charges_e": {"C1": -0.71, "H2": 0.06, "H3": 0.03, "H4": 0.04, "Si5": 1.1}, "work_function_eV": {"clean": 4.95, "with_it": 4.59}, "d_band_centre_of_the_bonded_atoms_when_clean_eV": -2.11, "largest_move_of_a_slab_atom_Å": 0.24, "wavenumbers_cm-1": "199i 110 147 229 239 296 391 613 673 1216 1350 1376 2790 2910 3016", "structure_Å": "C1 0.00 0.00 2.25; H2 0.21 -1.05 2.50; H3 -1.11 0.05 2.14; H4 0.18 0.66 3.12; Si5 1.75 0.61 1.29; Si(s) -0.66 0.47 0.07; Ir(s) 1.27 1.70 -0.73; Ir(s) 3.28 -0.25 -0.36"}}, "run_times": ["a search for a fragment's poses with the learned potential PET-MAD (101 atoms): 273 s on 16 vCPUs (Intel Xeon).", "a search for a step's saddles with the learned potential PET-MAD (101 atoms): 1,557 s on 16 vCPUs (Intel Xeon).", "rev-vdW-DF2 search for a saddle and its ends in our DFT code, with the learned potential PET-MAD choosing the steps (101 atoms): 1,877 s on 16 vCPUs (Intel Xeon).", "rev-vdW-DF2 relaxation of a slab in our DFT code (96 atoms): 55 s on 16 vCPUs (AMD EPYC).", "rev-vdW-DF2 single point on a slab in our DFT code, with a search for lower electronic states, 3 runs (96 to 101 atoms): 29 to 266 s each on 16 vCPUs (AMD EPYC).", "r²SCAN+rVV10 single point on a slab in our DFT code, with a search for lower electronic states, 2 runs (96 to 101 atoms): 116 to 249 s each on 16 vCPUs (AMD EPYC, Intel Xeon).", "optB88-vdW single point on a slab in our DFT code, with a search for lower electronic states, 2 runs (96 to 101 atoms): 31 to 36 s each on 16 vCPUs (AMD EPYC).", "RPBE single point on a slab in our DFT code, with a search for lower electronic states, 2 runs (96 to 101 atoms): 21 to 69 s each on 16 vCPUs (AMD EPYC, Intel Xeon).", "searches for saddles and their ends with a learned potential, and not DFT (101 atoms): 27 s on one shared H100.", "rev-vdW-DF2 force constants of an adsorbate by finite differences in our DFT code (101 atoms): 1,091 s on 16 vCPUs (AMD EPYC)."]}